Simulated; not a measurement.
{"formula": "La2PdCu3", "space_group": "Pmm2", "property": "electric field gradients and quadrupole couplings", "method": {"name": "r²SCAN", "program": "our DFT code", "known_error": "In our tests on 74 crystals, 83 quadrupole couplings of various elements lay typically 10% from the measured ones, and within 25% four times in five, though small ones can be far off."}, "notes": ["The gradients are for atoms at rest. Vzz is the tensor's principal value of largest size. A coupling is the size of eQVzz/h, for the isotope's tabulated quadrupole moment Q (Stone, IAEA, INDC(NDS)-0833, 2021). A site's number counts its element's sites in the structure's order.", "The gradient at Pd is what is left of large parts that cancel. In our repeats of gradients over 0.3 × 10²¹ V/m² that passed our other checks, our DFT code's and VASP's sizes differed by over a quarter at 3 of 36 sites of Pd and 12 of 55 of Pt."], "caution": "Some of these results are doubtful; see the notes after them.", "structure": {"cell": {"a": 3.891, "b": 4.294, "c": 7.591}, "sites": [["La", "1a", 0, 0, 0], ["La", "1b", 0, 0.5, 0.4942], ["Pd", "1c", 0.5, 0, 0.3359], ["Cu", "1c", 0.5, 0, 0.6744], ["Cu", "1d", 0.5, 0.5, 0.1512], ["Cu", "1d", 0.5, 0.5, 0.8289]], "relaxed_in": "r²SCAN", "starting_structure": "a calculated one from the Alexandria database"}, "values": {"sites": {"La1": {"Vzz_1e21_V_per_m2": 1.36, "asymmetry": 0.68, "isotope": "139La", "quadrupole_coupling_size_MHz": 6.77, "highest_NQR_line_MHz": 1.38}, "La2": {"Vzz_1e21_V_per_m2": 0.87, "asymmetry": 0.8, "isotope": "139La", "quadrupole_coupling_size_MHz": 4.31, "highest_NQR_line_MHz": 0.861}, "Pd": {"Vzz_1e21_V_per_m2": 9.11, "asymmetry": 0.33, "isotope": "105Pd", "quadrupole_coupling_size_MHz": 145, "highest_NQR_line_MHz": 42.7}, "Cu1": {"Vzz_1e21_V_per_m2": 5.4, "asymmetry": 0.03, "Vzz_axis": "along a", "isotope": "63Cu", "quadrupole_coupling_size_MHz": 28.7, "highest_NQR_line_MHz": 14.4}, "Cu2": {"Vzz_1e21_V_per_m2": 6.06, "asymmetry": 0.27, "Vzz_axis": "along a", "isotope": "63Cu", "quadrupole_coupling_size_MHz": 32.2, "highest_NQR_line_MHz": 16.3}, "Cu3": {"Vzz_1e21_V_per_m2": 5.06, "asymmetry": 0.13, "Vzz_axis": "along a", "isotope": "63Cu", "quadrupole_coupling_size_MHz": 26.9, "highest_NQR_line_MHz": 13.5}}}, "ground_state": {"method": "r²SCAN", "program": "our DFT code", "energy_above_hull_meV_per_atom": 11, "magnetic_order": "none"}, "notes_on_the_results": {"notes": ["By Löwdin's projections, Cu1's d orbitals hold 9.74 electrons, and dxy + dx²−y² − (dxz + dyz)/2 − dz² is 0.00, with z along the axis of Vzz; Cu2's d orbitals hold 9.74 electrons, and dxy + dx²−y² − (dxz + dyz)/2 − dz² is 0.00, with z along the axis of Vzz; Cu3's d orbitals hold 9.74 electrons, and dxy + dx²−y² − (dxz + dyz)/2 − dz² is −0.01, with z along the axis of Vzz. These counts move charge from anions to cations, so they compare only between sites with like neighbours, and to about 0.03 electron. A positive imbalance makes Vzz more positive, but uneven p orbitals, which aren't counted, often outweigh it.", "At La1, La2 and Pd, a coarser mesh of k-points may change the gradient by up to a quarter, or by 0.04 × 10²¹ V/m² where it is small.", "Where the asymmetry is near 1, Vzz's sign and axis say little."]}, "run_times": {"this_property": ["Our DFT code, r²SCAN single point with electric field gradients (6 atoms, 3,120 k-points): 51 s on 16 vCPUs (AMD EPYC).", "Our DFT code, r²SCAN single point with electric field gradients (6 atoms, 1,452 k-points): 76 s on 4 vCPUs (AMD EPYC).", "Our DFT code, r²SCAN single point (6 atoms, 700 k-points): 59 s on 4 vCPUs (AMD EPYC).", "Together these used 23 vCPU-minutes."]}}